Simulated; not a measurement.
{"material": "amorphous Si₅₅K₂₃Mg₂₂ oxide", "family": "silicate glasses and oxynitrides", "design": {"base": "Si", "second": "K", "second_percent": 23, "third": "Mg", "third_percent": 22, "fourth": null, "fourth_percent": 0, "nitrogen": 0}, "nominal_atomic_percent": {"K": 9.45, "Mg": 9.03, "O": 58.93, "Si": 22.59}, "method": "The learned potential PET-MAD-S 1.6 cooled 6 melts of about 101 atoms (starting temperature 3800 to 4300 K) at 84 to 94 K/ps, with its pressure corrected to DFT's, to 45% of their starting temperature, and then to 300 K in a few ps. r²SCAN+rVV10 then relaxed each glass's atoms and volume at 0 K. Springs kept the hot anions from pairing. So fast a quench leaves more disorder than a real glass has, and the composition may really crystallise or unmix. VASP then calculated the cells in r²SCAN+rVV10 at one k-point, without spin. A learned potential proposes how the ions follow a strain or a field, and directions in which it slides are pinned. That can leave one cell's modulus a fifth too high. The moduli are Voigt's averages, an upper bound. Neighbours are counted within 1.32 times the cation's usual distance to its three nearest anions, and their means are over the cations. The mean bond length averages each kind of bond's median. The formation energy is from the elements' crystals and molecules, with no correction. The electrons' responses are plain r²SCAN's. The spectrum is of independent electrons on a finer mesh, with the empty bands raised by HSE06's shift. Tauc's line is fitted where α is 30,000 to 200,000 per cm, and no gap is given where it ends well below the cells' lowest transitions. The index is at 633 nm, from ε∞ in a finite field, with that spectrum's dispersion.", "check_against_measurements": {"summary": "Against measurements on dense films and bulk glasses of oxides and oxynitrides, this method's mean error, and its root-mean-square error in a change, were: density 1% low and 5% (45 cases); Young's modulus 18% low and 21% (29 cases); index 1% high and 3% (34 cases); dielectric constant κ 3% low and 37% (76 cases); Tauc gap 13% low and 23% (31 cases, and 1 with no value). Over amorphous materials of all sorts, they were 1% high and 2% for 50 bond lengths, and 1% high and 13% for 53 coordination numbers. No formation energy or thermal conductivity was compared.", "properties": {"density": {"bar": "met", "least_change_taken_as_resolved": "12%"}, "Young's modulus": {"bar": "missed, with an error in a change of 21% (23% among films), against a bar of 11% and 64% for predicting no change", "least_change_taken_as_resolved": "26%"}, "refractive index": {"bar": "missed, with an error in a change of 4.1% among films, against a bar of 3.5% and 19% for predicting no change", "least_change_taken_as_resolved": "7%"}, "dielectric constant κ": {"bar": "missed, with an error in a change of 37% (45% among films), against a bar of 15% and 90% for predicting no change", "least_change_taken_as_resolved": "45%"}, "Tauc gap": {"bar": "missed, with an error in a change of 23%, against a bar of 9% and 39% for predicting no change", "least_change_taken_as_resolved": "26%"}, "mean bond length": {"bar": "missed, with an error in a change of 2.7% among films, against a bar of 2% and 22% for predicting no change", "least_change_taken_as_resolved": "4%"}, "mean coordination number": {"bar": "missed, with an error in a change of 13% (15% among films), against a bar of 10% and 69% for predicting no change", "least_change_taken_as_resolved": "17%"}}}, "density_g_per_cm3": {"mean": 2.44, "standard_error": 0.019, "cells": 6}, "youngs_modulus_gpa": {"mean": 57.365, "standard_error": 2.388, "cells": 6}, "refractive_index": {"mean": 1.511, "standard_error": 0.004, "cells": 4}, "static_dielectric_constant": {"mean": 6.206, "standard_error": 0.169, "cells": 4}, "tauc_gap_ev": {"mean": 5.718, "standard_error": 0.073, "cells": 4}, "mean_coordination": {"mean": 4.823, "standard_error": 0.051, "cells": 6}, "mean_bond_length_angstrom": {"mean": 2.131, "standard_error": 0.018, "cells": 6}, "formation_energy_ev_per_atom": {"mean": -2.886, "standard_error": 0.006, "cells": 6}, "neighbours": {"K": {"O": {"number": 7.069, "median_distance_angstrom": 2.884}}, "Mg": {"O": {"number": 4.481, "median_distance_angstrom": 1.989}}, "O": {"K": {"number": 1.148, "median_distance_angstrom": 2.884}, "Mg": {"number": 0.678, "median_distance_angstrom": 1.989}, "Si": {"number": 1.538, "median_distance_angstrom": 1.631}}, "Si": {"O": {"number": 4.007, "median_distance_angstrom": 1.631}}}, "spectrum": {"note": "Near and below the gap it includes the defect states that so fast a quench leaves.", "photon_energy_ev": [4.7, 5.2, 5.7, 6.2, 6.7, 7.2, 7.7, 8.2, 8.7], "epsilon_2": [0.0, 0.001, 0.014, 0.061, 0.124, 0.224, 0.351, 0.499, 0.679]}, "notes_on_the_results": {"remarks": ["HSE06's highest filled and lowest empty levels at Γ, which may be a defect's, lie 5.05, 5.40, 5.37, 5.23 eV apart in the cells. It puts the six levels on each side of the gap 1.02 eV further apart, on average, than r²SCAN does.", "Tauc's line is fitted to the cells' mean r²SCAN spectrum of independent electrons, raised by that much, where α is 30,000 to 200,000 cm⁻¹. α first reaches 10,000 cm⁻¹ at 6.15 eV and 100,000 cm⁻¹ at 7.95 eV.", "The cells' own indices are 1.511, 1.522, 1.504, 1.505, and those cells' mean density is 2.425 g/cm³."]}, "run_times": ["melt and quench on the learned potential PET-MAD-S 1.6, 6 runs (96 to 102 atoms): 3,449 to 4,314 s each on 4 vCPUs (Intel Xeon).", "r²SCAN+rVV10 relaxation in VASP, 6 runs (96 to 102 atoms): 253 to 933 s each on 16 vCPUs (AMD EPYC, Intel Xeon).", "r²SCAN response to a field in VASP, 4 runs (96 to 102 atoms): 903 to 1,432 s each on 16 vCPUs (Intel Xeon).", "r²SCAN+rVV10 force constants in VASP, 4 runs (96 to 102 atoms): 438 to 726 s each on 16 vCPUs (AMD EPYC, Intel Xeon).", "r²SCAN+rVV10 elastic constants in VASP, 6 runs (96 to 102 atoms): 648 to 977 s each on 16 vCPUs (AMD EPYC, Intel Xeon).", "HSE06 levels in VASP, 4 runs (96 to 102 atoms): 125 to 194 s each on 16 vCPUs (AMD EPYC, Intel Xeon).", "r²SCAN optical spectrum in VASP, 4 runs (96 to 102 atoms): 415 to 999 s each on 16 vCPUs (AMD EPYC, Intel Xeon).", "r²SCAN response to a field in VASP (again, by damped steps, as the Born charges had missed their sum rule), 3 runs (96 to 102 atoms): 854 to 1,192 s each on 16 vCPUs (AMD EPYC, Intel Xeon)."]}